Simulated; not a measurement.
{"molecule": "MoO2F", "what": "How fluorodioxomolybdenum ionises, takes up an electron and breaks into ions, in the gas", "formula": "FMoO2", "about": "Each species is calculated as one molecule in vacuum, in its lowest form found. Molecules are chosen to fill series, and some have never been made.", "series": ["The ions of MO2F, in the gas", "The ions of MoO2X, in the gas", "The ions of MoOₙF, in the gas", "The ions of MoO2Fₙ, in the gas", "Ions by the loss of O from MO2F, in the gas", "Ions by the loss of O from MoO2X, in the gas", "Ions by the loss of O from MoO2Fₙ, in the gas", "Ions by the loss of F from MO2F, in the gas", "Ions by the loss of X from MoO2X, in the gas", "Ions by the loss of F from MoOₙF, in the gas"], "method": {"program": "PySCF 2.15.1, with density fitting. Our own code converges most of its orbitals, by direct minimisation, moves the atoms, and does some of its sums in a faster order.", "structures": "Relaxed in ωB97X-D3(BJ) and def2-TZVP (def2-SVP on C and H past 12 atoms), with core potentials beyond Kr, and with diffuse s and p functions for an anion. Differences of its forces gave the harmonic vibrations. Hirshfeld's charges and spins rest on spherical, spin-restricted Hartree–Fock atoms in their ground configurations, with fractional fillings.", "search": "A neutral's shapes, conformers and spins were searched with the learned potential OrbMol-v2, and then with DFT. Each ion was relaxed in its likely spins, first in def2-SVP, from the neutral's structure, from forms that the potential proposed and, with up to 8 atoms, from stretched and bent ones. It's the lowest form that any start reached, even if its bonds changed. Other isomers weren't searched for, and may lie lower.", "energies": "Differences of single points on those structures, with all electrons and scalar relativity (X2C), in x2c-TZVPPall with diffuse s, p and d functions (on H, x2c-TZVPall with a diffuse s). Each electronic state is the lowest found in ωB97X-D3(BJ), and the other methods start from it. Open shells are unrestricted, and so is a singlet where that was found to lower it. The main method is ωB97M-V, whose VV10 term is added after convergence, and B2GP-PLYP is a double hybrid. Each species has the spin that is lowest in ωB97M-V, unless all three other functionals put another lower. PBE0, and r²SCAN more so, tend to spread a hole or an extra electron too widely, which makes such ions too stable. An anion counts only if it holds its electron, in ωB97M-V and at its own structure, since the energy of one that doesn't depends on the basis.", "CCSD(T)": "On BHandHLYP's determinant of the same state, in x2c-QZVPPall with diffuse s to f functions (on H, x2c-TZVPPall with diffuse s and p). The empty orbitals are cut to the natural ones with fillings over about 10⁻⁴, and MP2 adds the rest. The valence is correlated, with the outer core of groups 1 to 12 and the filled d shell of groups 13 and 14. It isn't extrapolated to a complete basis.", "shared_terms": "Every method's value includes the same spin–orbit shift, from two-component X2C with Boettger's screening, in a split-valence basis, with 30% exact and 70% non-collinear Slater exchange, whose spin part is scaled where a transition metal's spin would otherwise change. In tests that scaling itself lowered a state by up to 0.14 eV (2% of an ionisation energy), and which states had it isn't recorded. The shift can also miss much of a degenerate level's lowering, which matters most in small radicals of heavy metals. Adiabatic values and thresholds are for 0 K, with the same unscaled zero-point energies. Vertical ones have none. An affinity is positive where the anion lies below the neutral.", "neutrals_whose_search_was_refined_in_PBE0-D3(BJ)_in_dft": ["MoO2F", "MoOF", "MoO2"]}, "checks_against_measurements": ["On 24 measured vertical ionisation energies of transition metals' compounds (d⁰ and d¹⁰ halides and oxides, metallocenes and two carbonyls), ωB97M-V is off by a mean of 0.22 eV (2.3%), which passes the limit of 5% that was set beforehand, as do its trends. It had no case like this one, so this counts as unchecked.", "On 23 measured adiabatic ionisation energies of transition metals' compounds (small oxides, carbonyls, Cp compounds and three monofluorides), ωB97M-V is off by a mean of 0.22 eV (2.9%), which passes the limit of 5% that was set beforehand, as do its trends. It had no case like this one, so this counts as unchecked.", "On 36 measured adiabatic electron affinities of transition metals' compounds (mostly oxides and carbonyls, with only two halides), ωB97M-V is off by a mean of 0.20 eV (9.8%), which passes the limit of 12% that was set beforehand, as do its trends. It had no case like this one, so this counts as unchecked.", "On 14 measured vertical detachment energies (two thirds of them of metal halides' closed-shell anions), ωB97M-V is off by a mean of 0.13 eV (2.7%), but that is too few to judge. It gave no value for 1 more. Its mean signed error is -2.0%, and its largest is 0.22 eV. Its differences between related molecules are 17% off, and 5 of the 5 that are clearly not zero have the right sign. The other methods' mean errors are PBE0-D3(BJ) 11.1% on 14, r²SCAN-D4 15.0% on 14, B2GP-PLYP-D3(BJ) 5.4% on 14, CCSD(T) 1.2% on 14.", "On 16 measured thresholds of dissociative ionisation (of halomethanes, three hydrides and three carbonyls), ωB97M-V is off by a mean of 0.25 eV (2.1%), which passes the limit of 3% that was set beforehand, as do its trends. It had no case like this one, so this counts as unchecked.", "Vertical affinities and the other thresholds have no check of their own."], "check_of_the_search": "120 of these molecules, of up to 25 atoms, were drawn at random and calculated again from other starts, with twice the search. Of 63 main-group ones, 59 kept their ionisation energies and adiabatic affinity within 0.05 eV (about 0.5% of an ionisation energy), and in 1 a value changed by over 0.2 eV or only one search found the ion. Of 57 with a transition metal, 54 kept their ionisation energies and adiabatic affinity within 0.05 eV (about 0.5% of an ionisation energy), and in none a value changed by over 0.2 eV or only one search found the ion.", "check_in_a_second_code": "Psi4 1.11 repeated ωB97M-V's single points for 56 small molecules drawn at random, from its own first guess and with no search for the electronic state. Of 99 adiabatic ionisation energies and affinities, 88 agree within 0.02 eV (about 0.2% of an ionisation energy, or 1% of an affinity), and 9 differ by over 0.1 eV. In 8 of those Psi4's total energies are the higher, as they would be if it stopped in a higher state. The median difference is 0.3 meV. ", "doubts": ["Some of these results are doubtful; see the notes after them."], "ionisation": {"vertical_ionisation_energy": {"eV": {"ωB97M-V": 9.93, "PBE0-D3(BJ)": 9.93, "r²SCAN-D4": 9.75, "B2GP-PLYP-D3(BJ)": 9.48, "CCSD(T)": 9.71}, "agreement": "They agree on its sign, and span 0.45 eV (5% of ωB97M-V's).", "of_which_eV": {"spin–orbit": 0.0}}, "adiabatic_ionisation_energy": {"eV": {"ωB97M-V": 9.64, "PBE0-D3(BJ)": 9.6, "r²SCAN-D4": 9.47, "B2GP-PLYP-D3(BJ)": 9.3, "CCSD(T)": 9.51}, "agreement": "They agree on its sign, and span 0.34 eV (4% of ωB97M-V's).", "of_which_eV": {"zero-point": 0.03, "spin–orbit": 0.0}}, "the_ion's_relaxation_from_the_neutral's_structure_in_ωB97M-V_eV": -0.32, "the_orbital_that_is_emptied_in_ωB97M-V": {"percent_on": {"Mo 4d": 56, "O 2p": 19, "Mo 5s": 17, "beyond the free atoms' filled and partly filled shells": 6}, "rms_radius_Å": 1.4, "without_that_electron_it_is_a": "singlet"}}, "attachment": {"vertical_electron_affinity": {"eV": {"ωB97M-V": 2.1, "PBE0-D3(BJ)": 1.92, "r²SCAN-D4": 1.78, "B2GP-PLYP-D3(BJ)": 1.89, "CCSD(T)": 2.02}, "agreement": "They agree on its sign, and span 0.32 eV (15% of ωB97M-V's).", "of_which_eV": {"spin–orbit": 0.0}}, "adiabatic_electron_affinity": {"eV": {"ωB97M-V": 2.33, "PBE0-D3(BJ)": 2.15, "r²SCAN-D4": 2.07, "B2GP-PLYP-D3(BJ)": 2.15, "CCSD(T)": 2.3}, "agreement": "They agree on its sign, and span 0.26 eV (11% of ωB97M-V's).", "of_which_eV": {"zero-point": 0.03, "spin–orbit": 0.01}}, "anion's_vertical_detachment_energy": {"eV": {"ωB97M-V": 2.47, "PBE0-D3(BJ)": 2.3, "r²SCAN-D4": 2.18, "B2GP-PLYP-D3(BJ)": 2.34, "CCSD(T)": 2.35}, "agreement": "They agree on its sign, and span 0.29 eV (12% of ωB97M-V's).", "of_which_eV": {"spin–orbit": 0.01}}, "the_ion's_relaxation_from_the_neutral's_structure_in_ωB97M-V_eV": -0.2, "the_extra_electron's_orbital_in_the_relaxed_anion_in_ωB97M-V": {"percent_on": {"Mo 4d": 61, "Mo 5s": 26, "O 2p": 10}, "rms_radius_Å": 1.5, "without_that_electron_it_is_a": "doublet"}}, "breaking": {"a_threshold_is": "The least energy that an electron has to bring, for two parts at rest in their lowest forms. An ion can appear later than that, since no barrier or rate of breaking is calculated, and attachment happens only at the molecule's resonances, which aren't calculated either. A negative threshold means that the step gives out energy. To break a bond into neutrals or an ion pair, an electron usually has to excite the molecule first, which can take several eV more than the energy given. Only the breaks that are listed were calculated, and another, such as one within a ligand or the loss of H2 or HX, may need less.", "breaks": [{"parts": [{"species": "MoOF", "name": "fluorooxomolybdenum", "spins": {"MoOF": "quartet", "MoOF⁺": "triplet", "MoOF⁻": "triplet"}, "in_ωB97M-V_eV": {"adiabatic ionisation energy": 8.39, "adiabatic electron affinity": 1.38}}, {"species": "O", "name": "oxygen atom", "spins": {"O": "triplet", "O⁺": "quartet", "O⁻": "doublet"}, "in_ωB97M-V_eV": {"adiabatic ionisation energy": 13.79, "adiabatic electron affinity": 1.47}}], "thresholds": [{"bond dissociation energy at 0 K": "MoO2F → MoOF + O", "eV": {"ωB97M-V": 6.09, "PBE0-D3(BJ)": 6.05, "r²SCAN-D4": 6.49, "B2GP-PLYP-D3(BJ)": 6.47, "CCSD(T)": 6.33}, "agreement": "They agree on its sign, and span 0.44 eV (7% of ωB97M-V's).", "of_which_eV": {"zero-point": -0.1, "spin–orbit": 0.0}}, {"dissociative ionisation": "e⁻ + MoO2F → MoOF⁺ + O + 2 e⁻", "eV": {"ωB97M-V": 14.49, "PBE0-D3(BJ)": 14.58, "r²SCAN-D4": 15.1, "B2GP-PLYP-D3(BJ)": 14.89, "CCSD(T)": 14.87}, "agreement": "They agree on its sign, and span 0.61 eV (4% of ωB97M-V's).", "of_which_eV": {"zero-point": -0.09, "spin–orbit": 0.0}, "dissociation_energy_of_MoO2F⁺_into_these_in_ωB97M-V_eV": 4.85}, {"dissociative ionisation": "e⁻ + MoO2F → MoOF + O⁺ + 2 e⁻", "eV": {"ωB97M-V": 19.88, "PBE0-D3(BJ)": 19.88, "r²SCAN-D4": 20.18, "B2GP-PLYP-D3(BJ)": 20.12, "CCSD(T)": 19.83}, "agreement": "They agree on its sign, and span 0.35 eV (2% of ωB97M-V's).", "of_which_eV": {"zero-point": -0.1, "spin–orbit": 0.0}, "dissociation_energy_of_MoO2F⁺_into_these_in_ωB97M-V_eV": 10.24}, {"dissociative attachment": "e⁻ + MoO2F → MoOF⁻ + O", "eV": {"ωB97M-V": 4.71, "PBE0-D3(BJ)": 4.92, "r²SCAN-D4": 5.4, "B2GP-PLYP-D3(BJ)": 5.19, "CCSD(T)": 4.97}, "agreement": "They agree on its sign, and span 0.69 eV (15% of ωB97M-V's).", "of_which_eV": {"zero-point": -0.11, "spin–orbit": 0.0}, "dissociation_energy_of_MoO2F⁻_into_these_in_ωB97M-V_eV": 7.05}, {"dissociative attachment": "e⁻ + MoO2F → MoOF + O⁻", "eV": {"ωB97M-V": 4.62, "PBE0-D3(BJ)": 4.68, "r²SCAN-D4": 5.0, "B2GP-PLYP-D3(BJ)": 5.1, "CCSD(T)": 4.94}, "agreement": "They agree on its sign, and span 0.48 eV (10% of ωB97M-V's).", "of_which_eV": {"zero-point": -0.1, "spin–orbit": 0.0}, "dissociation_energy_of_MoO2F⁻_into_these_in_ωB97M-V_eV": 6.96}, {"ion pair": "e⁻ + MoO2F → MoOF⁺ + O⁻ + e⁻", "eV": {"ωB97M-V": 13.02, "PBE0-D3(BJ)": 13.21, "r²SCAN-D4": 13.61, "B2GP-PLYP-D3(BJ)": 13.52, "CCSD(T)": 13.48}, "agreement": "They agree on its sign, and span 0.59 eV (5% of ωB97M-V's).", "of_which_eV": {"zero-point": -0.09, "spin–orbit": 0.0}}]}, {"parts": [{"species": "MoO2", "name": "molybdenum dioxide", "spins": {"MoO2": "triplet", "MoO2⁺": "doublet", "MoO2⁻": "quartet"}, "in_ωB97M-V_eV": {"adiabatic ionisation energy": 8.63, "adiabatic electron affinity": 2.09}}, {"species": "F", "name": "fluorine atom", "spins": {"F": "doublet", "F⁺": "triplet", "F⁻": "singlet"}, "in_ωB97M-V_eV": {"adiabatic ionisation energy": 17.43, "adiabatic electron affinity": 3.34}}], "thresholds": [{"bond dissociation energy at 0 K": "MoO2F → MoO2 + F", "eV": {"ωB97M-V": 5.85, "PBE0-D3(BJ)": 5.74, "r²SCAN-D4": 5.94, "B2GP-PLYP-D3(BJ)": 5.88, "CCSD(T)": 5.91}, "agreement": "They agree on its sign, and span 0.20 eV (3% of ωB97M-V's).", "of_which_eV": {"zero-point": -0.07, "spin–orbit": -0.01}}, {"dissociative ionisation": "e⁻ + MoO2F → MoO2⁺ + F + 2 e⁻", "eV": {"ωB97M-V": 14.49, "PBE0-D3(BJ)": 14.43, "r²SCAN-D4": 14.59, "B2GP-PLYP-D3(BJ)": 14.48, "CCSD(T)": 14.37}, "agreement": "They agree on its sign, and span 0.22 eV (2% of ωB97M-V's).", "of_which_eV": {"zero-point": -0.06, "spin–orbit": -0.01}, "dissociation_energy_of_MoO2F⁺_into_these_in_ωB97M-V_eV": 4.85}, {"dissociative ionisation": "e⁻ + MoO2F → MoO2 + F⁺ + 2 e⁻", "eV": {"ωB97M-V": 23.28, "PBE0-D3(BJ)": 23.17, "r²SCAN-D4": 23.46, "B2GP-PLYP-D3(BJ)": 23.25, "CCSD(T)": 23.23}, "agreement": "They agree on its sign, and span 0.29 eV (1% of ωB97M-V's).", "of_which_eV": {"zero-point": -0.07, "spin–orbit": 0.0}, "dissociation_energy_of_MoO2F⁺_into_these_in_ωB97M-V_eV": 13.65}, {"dissociative attachment": "e⁻ + MoO2F → MoO2⁻ + F", "eV": {"ωB97M-V": 3.77, "PBE0-D3(BJ)": 3.69, "r²SCAN-D4": 3.97, "B2GP-PLYP-D3(BJ)": 4.0, "CCSD(T)": 3.84}, "agreement": "They agree on its sign, and span 0.31 eV (8% of ωB97M-V's).", "of_which_eV": {"zero-point": -0.09, "spin–orbit": 0.0}, "dissociation_energy_of_MoO2F⁻_into_these_in_ωB97M-V_eV": 6.1}, {"dissociative attachment": "e⁻ + MoO2F → MoO2 + F⁻", "eV": {"ωB97M-V": 2.52, "PBE0-D3(BJ)": 2.52, "r²SCAN-D4": 2.65, "B2GP-PLYP-D3(BJ)": 2.52, "CCSD(T)": 2.57}, "agreement": "They agree on its sign, and span 0.13 eV (5% of ωB97M-V's).", "of_which_eV": {"zero-point": -0.07, "spin–orbit": 0.0}, "dissociation_energy_of_MoO2F⁻_into_these_in_ωB97M-V_eV": 4.85}, {"ion pair": "e⁻ + MoO2F → MoO2⁺ + F⁻ + e⁻", "eV": {"ωB97M-V": 11.15, "PBE0-D3(BJ)": 11.21, "r²SCAN-D4": 11.3, "B2GP-PLYP-D3(BJ)": 11.13, "CCSD(T)": 11.03}, "agreement": "They agree on its sign, and span 0.27 eV (2% of ωB97M-V's).", "of_which_eV": {"zero-point": -0.06, "spin–orbit": 0.0}}]}], "notes": ["In ωB97M-V the lowest dissociative ionisation here is e⁻ + MoO2F → MoO2⁺ + F + 2 e⁻, at 14.49 eV. It's the lowest in the other methods too.", "In ωB97M-V the lowest dissociative attachment here is e⁻ + MoO2F → MoO2 + F⁻, at 2.52 eV. It's the lowest in the other methods too."]}, "structures": [{"species": "MoO2F", "spin": "doublet", "⟨S²⟩_in_ωB97M-V": 0.75, "in_ωB97X-D3(BJ)": {"parts": [{"part": "Mo", "count": 1, "Hirshfeld_charge_e": 0.96, "Hirshfeld_spin": 0.94}, {"part": "O", "count": 2, "distances_Å": {"Mo–O": 1.671}, "Hirshfeld_charge_e": -0.34, "Hirshfeld_spin": 0.03}, {"part": "F", "count": 1, "distances_Å": {"Mo–F": 1.863}, "Hirshfeld_charge_e": -0.27, "Hirshfeld_spin": 0.01}], "angles_degrees": {"F–Mo–O": [119], "O–Mo–O": [111]}, "zero_point_energy_eV": 0.219, "harmonic_wavenumbers_cm⁻¹": "139 220 347 693 1038 1091", "atoms_Å": "Mo 0.000 0.000 0.000; O 0.399 -1.604 -0.241; O -1.398 0.395 -0.825; F 1.360 1.265 0.144"}}, {"species": "MoO2F⁺", "spin": "singlet", "spins_relaxed": ["singlet", "triplet"], "starts_relaxed": {"by the learned potential": 24, "by DFT": 9}, "in_ωB97X-D3(BJ)": {"parts": [{"part": "Mo", "count": 1, "Hirshfeld_charge_e": 1.46}, {"part": "O", "count": 2, "distances_Å": {"Mo–O": 1.631}, "Hirshfeld_charge_e": -0.16}, {"part": "F", "count": 1, "distances_Å": {"Mo–F": 1.804}, "Hirshfeld_charge_e": -0.14}], "angles_degrees": {"F–Mo–O": [111], "O–Mo–O": [104]}, "zero_point_energy_eV": 0.246, "harmonic_wavenumbers_cm⁻¹": "224 253 415 787 1119 1165", "atoms_Å": "Mo 0.000 0.000 0.000; O 0.474 -1.496 -0.442; O -1.191 0.375 -1.049; F 1.366 1.170 -0.140"}}, {"species": "MoO2F⁻", "spin": "singlet", "⟨S²⟩_in_ωB97M-V": 0.03, "spins_relaxed": ["singlet", "triplet"], "electronic_energies_of_other_low_spins_over_this_one_eV": {"triplet": {"ωB97M-V": 0.18, "PBE0-D3(BJ)": 0.06, "r²SCAN-D4": 0.13, "B2GP-PLYP-D3(BJ)": 0.24}}, "starts_relaxed": {"by the learned potential": 40, "by DFT": 16}, "in_ωB97X-D3(BJ)": {"parts": [{"part": "Mo", "count": 1, "Hirshfeld_charge_e": 0.39}, {"part": "O", "count": 2, "distances_Å": {"Mo–O": 1.712}, "Hirshfeld_charge_e": -0.51}, {"part": "F", "count": 1, "distances_Å": {"Mo–F": 1.918}, "Hirshfeld_charge_e": -0.36}], "angles_degrees": {"F–Mo–O": [122], "O–Mo–O": [116]}, "zero_point_energy_eV": 0.193, "harmonic_wavenumbers_cm⁻¹": "103 205 295 562 941 1001", "atoms_Å": "Mo 0.000 0.000 0.000; O 0.317 -1.677 0.132; O -1.555 0.427 -0.576; F 1.309 1.323 0.466"}}], "notes_on_the_results": {"doubts": ["ωB97M-V is 0.46 eV from CCSD(T) for e⁻ + MoO2F → MoOF⁺ + O⁻ + e⁻ (and over 0.35 eV for 1 more threshold), so the main value is unsure.", "CCSD(T) is unsure, since its triples move it by 0.80 eV for e⁻ + MoO2F → MoOF + O⁺ + 2 e⁻ (and over 0.6 eV for 3 more thresholds).", "In the reference determinant of B2GP-PLYP-D3(BJ), MoO2⁺ is a mixture of spins (⟨S²⟩ is 0.91, against 0.75 for a pure doublet), which makes B2GP-PLYP-D3(BJ) less sure."]}, "run_times": ["ωB97X-D3(BJ) relaxations of a neutral species, with its vibrations, and its single points in four functionals and with spin–orbit coupling, and its ions at that structure, its Hartree–Fock orbitals and its dipole in small fields, in PySCF, 5 runs (1 to 4 atoms): 14 to 447 s each on 4 vCPUs (AMD EPYC).", "CCSD(T) in a quadruple-zeta basis, in PySCF, 6 runs (4 atoms): 54 to 251 s each on 16 vCPUs (AMD EPYC, Intel Xeon).", "search over the ions' shapes, conformers and spins, with the learned potential OrbMol-v2, 3 runs (3 to 4 atoms): 17 to 26 s each on 4 vCPUs (AMD EPYC, Intel Xeon).", "ωB97X-D3(BJ) relaxations of a cation, with its vibrations, and its single points in four functionals and with spin–orbit coupling, in PySCF, 5 runs (1 to 4 atoms): 7 to 370 s each on 4 vCPUs (AMD EPYC, Intel Xeon).", "ωB97X-D3(BJ) relaxations of an anion, with its vibrations, and its single points in four functionals and with spin–orbit coupling, in PySCF, 5 runs (1 to 4 atoms): 10 to 559 s each on 4 vCPUs (AMD EPYC).", "CCSD(T) in a quadruple-zeta basis, in PySCF, 9 runs (3 atoms): 107 to 441 s each on 8 vCPUs (AMD EPYC, Intel Xeon).", "CCSD(T) in a quadruple-zeta basis, in PySCF, 6 runs (1 atoms): 5 to 10 s each on 4 vCPUs (AMD EPYC).", "a repeat of two charges' ωB97M-V single points, for the orbital between them, in PySCF (4 atoms): 53 s on 4 vCPUs (Intel Xeon)."]}